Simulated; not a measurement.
{"formula": "SrWN3", "space_group": "P1", "property": "spin–orbit splittings at the band edges", "method": {"name": "r²SCAN with spin–orbit coupling", "program": "our DFT code", "known_error": "In our tests on 11 semiconductors with no atom heavier than tellurium, r²SCAN's split-off energies were typically 5% under the measured ones (in Carrier and Wei, arXiv:cond-mat/0403409), while its gaps are usually too narrow, and its spin splittings have had only one test against measurement (Sakano et al., arXiv:1205.3005)."}, "notes": ["The bands, and so the gap, were made self-consistent with spin–orbit coupling, with no atom moved.", "Coordinates of k are in the reciprocal axes of the conventional cell.", "The remaining notes are on the crystal's structure and ground state.", "The gap in r²SCAN is typically 20 to 30% too narrow, by our tests."], "values": {"r²SCAN_gap_without_the_coupling_eV": 1.34, "r²SCAN_gap_with_the_coupling_eV": 1.27, "valence_top_at": "near k = (0.32, 0.08, 0.27)", "conduction_bottom_at": "near k = (0, 0.42, −0.21)", "valence_spin_splitting_meV": 34, "conduction_spin_splitting_meV": 130}, "structure": {"cell": {"a": 3.666, "b": 6.343, "c": 6.63, "alpha": 110.07, "beta": 96.37, "gamma": 91.06}, "sites": [["Sr", "1a", 0, 0, 0], ["Sr", "1a", 0.063, 0.531, 0.4702], ["W", "1a", 0.4754, 0.5088, 0.9824], ["W", "1a", 0.5509, 0.0313, 0.477], ["N", "1a", 0.068, 0.101, 0.4238], ["N", "1a", 0.5142, 0.3341, 0.1436], ["N", "1a", 0.5217, 0.8064, 0.1672], ["N", "1a", 0.5648, 0.8615, 0.6422], ["N", "1a", 0.6461, 0.3712, 0.6832], ["N", "1a", 0.9494, 0.4867, 0.8472]], "relaxed_in": "r²SCAN", "starting_structure": "a calculated one from the Materials Project"}, "ground_state": {"method": "r²SCAN", "program": "our DFT code", "energy_above_hull_meV_per_atom": 51, "magnetic_order": "none"}, "notes_on_the_results": {"notes": ["Without the coupling, neither edge is a threefold level that lies clear of the other bands, so no split-off energy is given.", "Spins at the valence edge: the band's two branches lie 34 meV apart, with their spins roughly along [3 −2 0]. The edge is a valley away from the k-points at which time reversal makes them meet, so it has no linear coefficient. Of such points the band comes nearest to the edge at the zone-boundary point k = (0.5, 0.5, −0.5), 125 meV lower, near which its branches part by 2αk, with α of 0.09 eV Å roughly across [2 −3 2] and next to nothing along it.", "Spins at the conduction edge: the band's two branches lie 126 meV apart, with their spins roughly along [0 1 −2]. The edge is a valley away from the k-points at which time reversal makes them meet, so it has no linear coefficient. Of such points the band comes nearest to the edge at Γ, 59 meV higher, near which its branches part by 2αk, with α of 0.51 eV Å roughly along [1 1 1], 0.14 roughly along [3 −1 0], and next to nothing at right angles to both.", "The remaining notes are on the crystal's structure and ground state.", "An estimate puts this formula's other structure higher. It rests on a stored DFT result in VASP's r²SCAN+rVV10, shifted by a fit to the scale of our DFT code's r²SCAN. Only the shift depends on a structure that a learned potential relaxed."]}, "run_times": {"this_property": ["Our DFT code, r²SCAN+SOC single point with band energies (10 atoms, 60 k-points, with a search for the band edges over many further k-points): 25 s on 16 vCPUs (AMD EPYC)."]}}